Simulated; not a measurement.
{"formula": "GaPO4", "space_group": "P3_121", "property": "refractive index and optical absorption", "method": {"name": "r²SCAN by independent particles, moved to HSE06's gap, without excitons, local fields, phonons or spin–orbit coupling", "program": "dft", "known_error": "In our tests on 54 crystals with direct gaps over 1.2 eV, it missed the refractive index measured below the gap by 3% on average, while Abbe numbers were about a quarter too high, and absorption near the edge was often only half the measured."}, "notes": ["The onsets share the error of HSE06's gap. In our tests on 19 crystals other than halides to which it gave over 6 eV, HSE06 missed the measured gap, mostly an edge of absorption, by 0.65 eV on average, and was usually too narrow.", "The remaining notes are on the crystal's structure and ground state.", "The gap in r²SCAN is typically 20 to 30% too narrow, by our tests."], "structure": {"cell": {"a": 4.905, "c": 11.081}, "sites": [["Ga", "3a", 0.4562, 0, "1/3"], ["P", "3b", 0.4561, 0, "5/6"], ["O", "6c", 0.0887, 0.681, 0.2746], ["O", "6c", 0.1345, 0.726, 0.7951]], "relaxed_in": "r²SCAN", "starting_structure": "a measured one from the Crystallography Open Database"}, "values": {"refractive_index_at_long_wavelengths": 1.59, "electronic_permittivity": 2.53, "refractive_index_at_589_nm": 1.6, "refractive_index_at_589_nm_by_polarisation": {"across c": 1.6, "along c": 1.61}, "birefringence_at_long_wavelengths": 0.011, "birefringence_at_589_nm": 0.012, "abbe_number": 76, "onset_of_direct_absorption_at_1_per_μm_eV": 7.6, "onset_above_band_gap_eV": 0.92, "onset_of_direct_absorption_at_10_per_μm_eV": 8.09, "direct_absorption_at_589_nm_per_μm": 0, "efficiency_of_an_ideal_solar_cell_0.5_μm_thick_by_direct_absorption_percent": 0.0}, "measured": ["Measured: electronic permittivity 2.57 (optical).", "Measured: refractive index 1.603 (quartz type, at 589 nm).", "Measured: refractive index 1.599 (single crystal, in the basal plane).", "Measured: refractive index 1.611 (single crystal, along c)."], "ground_state": {"method": "r²SCAN", "program": "dft", "energy_above_hull_meV_per_atom": 0, "magnetic_order": "none"}, "notes_on_the_results": {"notes": ["Every transition is moved up by 1.28 eV, which makes the least direct gap 6.80 eV, as in HSE06. The band gap in HSE06 is 6.68 eV, and without phonons nothing is absorbed between the two.", "The transition across r²SCAN's least direct gap, at Γ, is weak: its Kane energy 2|p|²/m is 0.06 eV, as a mean over polarisations (0.09 across c and 0.00 along c). That is summed over the 2 transitions within about 0.03 eV of the lowest. The first transition at that point whose mean Kane energy is 1 eV or more lies 0.83 eV higher.", "Direct absorption that is under 1 per μm, but can still matter in a thick piece, begins at the least direct gap of 6.80 eV.", "The polarisations' onsets lie close together: their spread, from where one reaches 1 per μm to where all do, is 0.05 eV.", "Up to 14 eV, the mean ε₂, smoothed, has a peak of 2.1 at 9.1 eV."]}, "run_times": {"this_property": ["HSE06 single point with band energies (18 atoms, 36 k-points, bands at 1 k-point): 63 s on 16 vCPUs (Intel Xeon).", "r²SCAN single point with independent-particle optics, 2 runs (18 atoms, 72 k-points): 10 s (1 k-point for the optics, 36 empty bands) and 4.5 min (55 empty bands) on 4 vCPUs (AMD EPYC).", "Together these used 35 vCPU-minutes."]}}